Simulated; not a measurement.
{"formula": "NaLi6BiO6", "space_group": "R-3m", "property": "band gap", "method": {"name": "HSE06, without phonons or spin–orbit coupling, but for the values that name the coupling", "program": "dft", "known_error": "In our tests on 150 semiconductors to which it gave 1 to 4 eV, HSE06 missed the measured gap by 0.3 eV on average, and was up to about 1 eV too narrow in ionic ones."}, "notes": ["The change that spin–orbit coupling makes to the gap is from HSE06 made self-consistent with it.", "Coordinates of k are in the reciprocal axes of the conventional cell."], "structure": {"cell": {"a": 8.342, "c": 7.241}, "sites": [["Na", "3a", 0, 0, 0], ["Li", "18g", 0.3456, 0, 0.5], ["Bi", "3b", 0, 0, 0.5], ["O", "18h", 0.1238, 0.8762, 0.6569]], "relaxed_in": "r²SCAN", "starting_structure": "a calculated one, made by putting other elements into a structure from the Materials Project or the Crystallography Open Database and relaxing it with the learned potential PET-OMat"}, "values": {"band_gap_eV": 3.05, "gap_type": "indirect", "valence_top_at": "zone-boundary point k = (0.5, 0.5, 0)", "conduction_bottom_at": "Γ", "least_direct_gap_eV": 3.2, "least_direct_gap_at": "Γ", "band_gap_with_spin_orbit_eV": 3.06, "least_direct_gap_with_spin_orbit_eV": 3.23}, "ground_state": {"method": "r²SCAN", "program": "dft", "energy_above_hull_meV_per_atom": 0, "band_gap_eV": 2.17, "band_gap_with_spin_orbit_eV": 2.2, "magnetic_order": "none"}, "run_times": {"this_property": ["HSE06 single point with band energies, 2 runs (14 atoms): 5 s (3×3×3 k-mesh, bands at 1 k-point) and 10 s (80 k-points, bands at 2 k-points) on 16 vCPUs (AMD EPYC).", "HSE06+SOC single point with band energies (14 atoms, 3×3×3 k-mesh, bands at 1 k-point): 35 s on 16 vCPUs (AMD EPYC).", "Together these used 13 vCPU-minutes."]}}